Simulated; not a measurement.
{"defect": "a vacancy of Mo", "place": "in the electrode's outer plane at interface 1", "stack": "amorphous Al₂O₃ between Mo(110) electrodes", "series": ["The electrode's outermost Mo site at interface 1, in a stack of amorphous Al₂O₃ between Mo(110) electrodes, by what takes it", "A vacancy of Mo, in a stack of amorphous Al₂O₃ between Mo(110) electrodes, by its depth"], "model": "The clean cell has 245 atoms and an area of 112 Å², with sides of 10.3 and 10.9 Å. It repeats the electrode and the oxide with no vacuum, so it's a shorted capacitor with two interfaces, whose outer planes of metal are 18.4 Å apart. The electrode is 5 atomic planes of bcc Mo(110). It has r²SCAN's lattice. The oxide has its exact formula, with no further oxygen for the electrode. So thin a glass lies partly in layers along the electrodes. The learned potential PET-MAD melted the oxide and cooled it over 19 ps to its bulk's density, with springs that kept the electrode whole and the layers from mixing. r²SCAN took the lowest of 3 such stacks, moved oxygen between its faces and its middle to let out a frozen charge, tried 56 local disturbances on it (none of the last round lowered it by over 0.06 eV), and relaxed its atoms and period. It is one model, and a real interface has many structures. A barrier comes from a straight line through the oxide's inner potentials, extended towards the metal, though in a glass they can bend. ", "method": "Plane-wave PAW DFT, with waves that fade out about a cutoff of 510 eV and end at 561, a shifted 2×2×1 k-mesh and 0.2 eV of Gaussian smearing, extrapolated to none. The meta-GGA r²SCAN relaxed all the atoms. The screened hybrid HSE06, the meta-GGA LAK and the GGA PBEsol are single points on its structures. Each functional's last run had a search for lower electronic states, and a free spin unless a note says otherwise. A hybrid gives the oxide the widest gap of these, and is the least suited to the metal. The learned potential PET-MAD relaxed 16 starts at this site. r²SCAN relaxed 3 of the resulting forms. Before r²SCAN's lowest form was chosen, another learned potential relaxed 64 distortions of the best so far, and r²SCAN relaxed 1 of the new forms that it gave. The lattice is the clean stack's. Every formation energy includes r²SCAN's step to a 4×4×1 mesh, which is +0.06 eV. The oxide's band edges are its bulk's in the same functional, lined up by the potential at its inner atoms. A glass's lie in the tails of its bands. The cell is neutral, so any charge on the defect comes from the electrodes, whose Fermi level sets it. Every value is for this cell's 8.9 × 10¹³ defects per cm², with no correction to a lone defect. Inside the oxide that density favours smaller charges, lowers a positive defect's levels and raises a negative one's. No value has vibrations or temperature.", "known_errors": "Against 10 measured barriers for electrons, in stacks with stoichiometric interfaces, HSE06 was 1.34 eV off on average (42% of their size), mostly too low. That failed our check, as it did no better between like cases than predicting no change. Against 8 measured barriers for electrons, in stacks with oxidised interfaces, HSE06 was 0.80 eV off on average (25% of their size), mostly too low. That failed our check, as it did no better between like cases than predicting no change. A defect's shift of the barrier had the measured sign in 9 of 9 cases in HSE06, as a median over sites, though 7 of those medians were under 0.1 eV. No formation energy or size of a shift was checked. Where this model's barriers differ from a real gate's, a defect inside the oxide can take another charge there, and its energy differs by about its charge times that. In r²SCAN, doubling the cell's area (at one k-point) lowered the formation energies of charged defects inside the oxide by 0.07 to 0.21 eV in HfO₂ (four cases, averaging 3.5% of their mean size) and by 0.4 to 0.5 eV in SiO₂ (three, 23%). It moved two in amorphous Al₂O₃ by −0.1 and +0.7 eV, the second of which had rebuilt the small cell's glass, and two at an interface by up to 0.06 eV. A harder search, from other random starts, agreed within 0.02 eV in 22 of 23 sampled cases, and lowered one O vacancy in a glass by 1.4 eV (23%). Both used only PET-MAD. Further starts from another learned potential lowered 5 of 50 cases by over 0.1 eV, by a median of 0.4 eV (19%) and up to 4.8, and the method says whether this case had those. No search annealed, so a lower form can still be missed, above all in a glass.", "notes": ["In r²SCAN Al222 has left its own site and taken the Mo's, so the values include that move, and the vacancy is no longer at the place given.", "In r²SCAN the bonding also changed over 5 Å from the defect (5 bonds), which is particular to this model, and the bands' shifts include that dipole. Atoms there moved by up to 0.9 Å, so in another cell the energy could differ by half an eV or more.", "In LAK the program warned that some Bader basins are unstable, as they can be in a metal, so those atoms' charges are less sure."], "conventions": "A formation energy exchanges atoms with bcc Mo. A solid element has its r²SCAN structure and no spin, and a hybrid's energy for a metal is a doubtful zero. Edges and peaks count from the Fermi level, and the near atoms' places from the defect, with z rising through the oxide from interface 1 to 2. The barrier runs from the Fermi level to the oxide's conduction edge. The bands' shift fades towards a far electrode because the two are shorted. The barrier's shift follows that of the bands back to the nearer interface, and a positive one raises the electrode's effective work function.", "the_site_in_the_clean_stack_in_r²SCAN": [{"atom": "Mo80", "bonds_angstrom": ["Al 2.63", "Mo 2.68", "Mo 2.71", "Mo 2.73", "Mo 2.79", "Al 2.80", "Mo 2.80", "Mo 2.82", "Al 3.09", "Mo 3.18", "Mo 3.20", "Mo 3.21", "Mo 3.23"], "bader_charge": -0.59}], "formation_energy_eV": {"HSE06": 1.2, "LAK": 0.45, "r²SCAN": 0.91, "PBEsol": 1.05}, "electron_barrier_of_the_clean_interface_eV": {"HSE06": 1.88, "LAK": 1.63, "r²SCAN": 1.53, "PBEsol": 1.1}, "shift_of_that_barrier_eV": {"HSE06": 0.49, "LAK": 0.47, "r²SCAN": 0.48, "PBEsol": 0.44}, "agreement_of_the_functionals": {"formation_energy": "the same sign in all, with a spread of 0.75 eV, or 83% of its mean size", "shift_of_the_barrier": "the same sign in all, with a spread of 0.05 eV, or 11% of its mean size"}, "relaxed_structure": {"r²SCAN": {"bonds_angstrom": {"Al222": {"Mo49": 2.72, "Mo64": 2.73, "Mo79": 2.74, "Mo71": 2.74, "Mo76": 2.75, "Mo67": 2.78, "Mo54": 3.06, "Mo59": 3.08, "Mo65": 3.12}, "Mo67": {"O191": 2.39, "Mo78": 2.65, "Mo63": 2.67, "Mo66": 2.69, "Mo54": 2.75, "Al222": 2.78, "Mo70": 2.78, "Mo77": 3.08, "Mo53": 3.16, "Mo64": 3.18, "Mo71": 3.26}, "Mo76": {"Mo72": 2.61, "Al136": 2.64, "Mo59": 2.68, "Mo77": 2.7, "Al222": 2.75, "Al232": 2.75, "Mo50": 2.8, "Mo65": 2.82, "Mo60": 3.14, "Mo49": 3.2, "Mo79": 3.24, "Mo66": 3.25}, "Mo79": {"O169": 2.21, "Mo62": 2.53, "Mo78": 2.6, "Mo59": 2.7, "Al222": 2.74, "Al136": 2.89, "Mo72": 2.94, "Mo64": 3.04, "Mo55": 3.16, "Mo76": 3.24}, "Mo71": {"Mo54": 2.62, "Mo70": 2.64, "Mo51": 2.67, "Mo75": 2.67, "Mo65": 2.71, "Al222": 2.74, "Al160": 2.86, "Mo58": 3.11, "Mo49": 3.13, "Mo68": 3.21, "Mo67": 3.26}, "Al160": {"O114": 1.8, "O152": 1.85, "O90": 1.86, "Mo71": 2.86}}, "distances_across_the_vacancy_angstrom": {"Mo71–Mo54": {"now": 2.62, "clean": 2.56}, "Mo71–Al160": {"now": 2.86, "clean": 2.57}, "Mo67–Mo78": {"now": 2.65, "clean": 2.61}, "Mo79–Mo78": {"now": 2.6, "clean": 2.64}, "Mo76–Al136": {"now": 2.64, "clean": 2.66}, "Mo67–Mo54": {"now": 2.75, "clean": 2.66}}, "new_bonds_between_host_atoms_angstrom": {"Mo49–Al222": 2.72, "Mo54–Al222": 3.06, "Mo59–Al222": 3.08, "Mo64–Al222": 2.73, "Mo65–Al222": 3.12, "Mo67–O191": 2.39, "Mo71–Al222": 2.74, "Mo76–Al222": 2.75, "Mo79–Al222": 2.74, "O90–Al160": 1.86, "O94–Al141": 1.98, "O103–Al143": 2.04, "O110–Al180": 2.04, "O113–Al186": 2.12}, "broken_bonds_angstrom": {"Mo66–O86": 3.58, "Mo67–O86": 3.37, "Mo72–Al136": 3.38, "O90–Al222": 3.34, "O103–Al125": 2.86, "O110–Al222": 4.33, "Al135–O198": 2.61, "O161–Al215": 3.23, "O191–Al222": 3.78, "O201–Al243": 3.03}, "largest_move_of_a_host_atom_angstrom": {"within 5 Å": 2.68, "beyond": 0.89}, "near_atoms_angstrom": {"Al222": [0.07, 0.11, -0.08], "Mo71": [0.31, -2.62, -0.11], "Mo76": [-2.57, 0.89, -0.03], "Mo49": [-1.17, -0.91, -2.28], "Mo67": [2.78, -0.49, -0.01], "Al160": [-0.13, -1.4, 2.44], "Al136": [-1.16, 1.48, 2.11], "Mo79": [0.02, 2.85, -0.15], "Mo64": [1.29, 1.12, -2.31], "Mo65": [-2.31, -1.91, -0.13], "Mo54": [1.51, -1.58, -2.19], "Mo59": [-1.35, 1.8, -2.24], "O90": [-0.34, 0.27, 3.23], "Mo78": [2.5, 2.14, 0.11], "O191": [2.91, -0.34, 2.38], "O114": [-1.5, -2.3, 3.19], "O201": [-0.81, 2.96, 3.04], "Mo70": [2.84, -3.27, 0.21], "O152": [1.07, -2.15, 3.65], "Mo51": [-0.91, -3.63, -2.25], "Al232": [-3.8, 0.0, 2.25], "Mo50": [-3.8, -0.22, -2.29], "Mo72": [-2.85, 3.49, -0.02], "Mo63": [3.88, 0.48, -2.23], "Mo62": [1.03, 3.85, -2.25], "O169": [0.59, 4.39, 1.33], "Mo68": [-2.21, -4.61, -0.02], "Mo66": [-4.98, -1.27, -0.18], "Mo58": [1.74, -4.3, -2.3], "Mo53": [4.13, -2.25, -2.25], "Mo60": [-4.01, 2.47, -2.32], "Mo75": [0.54, -5.27, -0.02], "Mo55": [-1.61, 4.55, -2.25], "Mo77": [-5.2, 1.49, -0.11]}}}, "other_minima_without_the_electronic_search": {"r²SCAN": [{"eV_higher": 0.12}, {"eV_higher": 0.58}, {"eV_higher": 1.68}]}, "electrons": {"HSE06": {"oxide_edges_nearest_the_defect_in_the_clean_stack_eV": {"valence": -3.56, "conduction": 1.88}, "bader_charges": {"Al222": 0.8, "Mo67": 0.1, "Mo76": -0.8, "Mo79": 0.01, "Mo71": -0.33, "Al160": 1.79}, "their_changes_from_the_clean_stack": {"Al222": -1.38, "Mo67": -0.13, "Mo76": -0.21, "Mo79": -0.06, "Mo71": 0.14, "Al160": 0.14}, "spin_on_the_near_atoms_muB": 0.0, "shift_of_the_oxide's_bands_eV_by_distance_from_that_interface": {"4 Å": 0.29, "7 Å": 0.32, "9 Å": 0.32, "12 Å": 0.28, "15 Å": 0.14}}, "LAK": {"oxide_edges_nearest_the_defect_in_the_clean_stack_eV": {"valence": -2.86, "conduction": 1.63}, "bader_charges": {"Al222": 0.72, "Mo67": 0.12, "Mo76": -0.73, "Mo79": 0.04, "Mo71": -0.26, "Al160": 1.73}, "their_changes_from_the_clean_stack": {"Al222": -1.48, "Mo67": -0.13, "Mo76": -0.19, "Mo79": -0.04, "Mo71": 0.23, "Al160": 0.1}, "spin_on_the_near_atoms_muB": 0.0, "shift_of_the_oxide's_bands_eV_by_distance_from_that_interface": {"4 Å": 0.27, "7 Å": 0.31, "9 Å": 0.31, "12 Å": 0.28, "15 Å": 0.13}}, "r²SCAN": {"oxide_edges_nearest_the_defect_in_the_clean_stack_eV": {"valence": -2.84, "conduction": 1.53}, "bader_charges": {"Al222": 0.79, "Mo67": 0.1, "Mo76": -0.78, "Mo79": 0.01, "Mo71": -0.32, "Al160": 1.8}, "their_changes_from_the_clean_stack": {"Al222": -1.4, "Mo67": -0.13, "Mo76": -0.21, "Mo79": -0.05, "Mo71": 0.16, "Al160": 0.14}, "spin_on_the_near_atoms_muB": 0.0, "shift_of_the_oxide's_bands_eV_by_distance_from_that_interface": {"4 Å": 0.28, "7 Å": 0.31, "9 Å": 0.32, "12 Å": 0.28, "15 Å": 0.13}}, "PBEsol": {"oxide_edges_nearest_the_defect_in_the_clean_stack_eV": {"valence": -2.52, "conduction": 1.1}, "bader_charges": {"Al222": 0.74, "Mo67": 0.1, "Mo76": -0.69, "Mo79": 0.02, "Mo71": -0.31, "Al160": 1.78}, "their_changes_from_the_clean_stack": {"Al222": -1.31, "Mo67": -0.12, "Mo76": -0.19, "Mo79": -0.05, "Mo71": 0.11, "Al160": 0.18}, "spin_on_the_near_atoms_muB": 0.0, "shift_of_the_oxide's_bands_eV_by_distance_from_that_interface": {"4 Å": 0.27, "7 Å": 0.28, "9 Å": 0.29, "12 Å": 0.26, "15 Å": 0.13}}}, "run_times": ["search of the defect's forms with the learned potential PET-MAD (244 atoms): 153 s on 16 vCPUs (Intel Xeon).", "relaxation with r²SCAN, 5 runs (244 to 245 atoms): 64 to 655 s each on 16 vCPUs (AMD EPYC, Intel Xeon, Intel Xeon 6975P-C).", "single point with r²SCAN, 4 runs (244 to 245 atoms): 315 to 1,508 s each on 16 vCPUs (AMD EPYC, AMD EPYC 9755).", "relaxations with a learned potential, and not DFT (244 atoms): 13 s on one shared H100.", "relaxation with r²SCAN (245 atoms): 15 s on one H100.", "single point with HSE06 (245 atoms): 140 s on one H200.", "single point with HSE06 (244 atoms): 142 s on one H100.", "single point with LAK, 2 runs (244 to 245 atoms): 856 to 1,758 s each on 16 vCPUs (AMD EPYC).", "single point with PBEsol, 2 runs (244 to 245 atoms): 399 to 1,102 s each on 16 vCPUs (AMD EPYC, Intel Xeon)."]}